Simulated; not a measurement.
{"material": "amorphous Si₆₈Y₂₀B₁₂ oxynitride with 60% N", "nominal_atomic_percent": {"B": 4.97, "N": 35.16, "O": 23.44, "Si": 28.15, "Y": 8.28}, "how_its_cells_were_made": "The learned potential PET-MAD-S 1.6 cooled 6 melts of about 100 atoms (starting temperature 4200 to 4400 K) at 110 to 120 K/ps, with its pressure corrected to DFT's, to 45% of their starting temperature, and then to 300 K in a few ps. VASP, in r²SCAN+rVV10 without spin, then relaxed each glass's atoms and volume at 0 K. Springs kept the hot anions from pairing. So fast a quench leaves more disorder than a real glass has, and the composition may really crystallise or unmix.", "caution": "Some of these results are doubtful; see the notes after them.", "cell": "Number 2 of 6. One cell's values scatter about the glass's.", "atoms_in_the_cell": {"B": 5, "N": 35, "O": 23, "Si": 28, "Y": 8}, "structure": {"method": "A learned potential's quench, last relaxed in r²SCAN+rVV10 by our DFT code.", "cubic_cell_side_angstrom": 10.774, "positions_angstrom": {"B": [[6.02, 4.04, 2.33], [8.6, 4.0, 9.0], [9.62, 10.72, 6.09], [8.55, 6.51, 0.8], [4.98, 5.47, 0.61]], "N": [[2.08, 4.73, 1.15], [4.05, 0.39, 10.01], [8.35, 10.47, 5.41], [2.36, 1.25, 5.64], [8.14, 5.27, 8.7], [4.12, 6.53, 0.18], [0.41, 7.55, 8.14], [5.8, 6.93, 8.66], [10.15, 1.18, 5.5], [6.28, 9.16, 4.02], [8.68, 1.33, 2.98], [10.3, 10.03, 7.17], [7.62, 7.14, 0.08], [3.54, 8.51, 8.86], [8.17, 8.36, 8.06], [0.56, 2.37, 3.12], [2.46, 6.66, 6.31], [4.81, 4.77, 1.86], [9.16, 8.65, 3.44], [4.8, 6.7, 4.55], [6.58, 4.5, 3.53], [2.71, 0.27, 2.96], [4.47, 4.48, 5.66], [3.61, 9.21, 4.77], [6.61, 2.97, 1.51], [6.06, 4.97, 10.53], [7.58, 2.49, 5.31], [1.12, 10.0, 9.42], [7.15, 5.08, 5.88], [0.76, 4.66, 7.31], [8.18, 3.13, 10.05], [2.69, 5.93, 9.04], [0.73, 1.7, 7.85], [1.33, 7.45, 0.12], [9.73, 7.51, 5.91]], "O": [[9.46, 0.64, 9.36], [5.06, 1.43, 5.88], [9.37, 4.47, 4.47], [9.52, 3.39, 8.13], [2.58, 5.27, 3.78], [5.64, 8.45, 6.45], [3.49, 3.17, 10.26], [3.86, 2.3, 7.91], [0.28, 6.86, 3.54], [10.02, 2.11, 0.83], [7.82, 0.77, 0.48], [6.02, 9.65, 8.75], [9.91, 8.67, 10.44], [1.99, 1.86, 0.97], [3.77, 10.54, 7.4], [0.09, 10.63, 1.8], [6.06, 0.53, 2.36], [0.84, 3.47, 9.85], [5.81, 2.47, 9.47], [9.5, 5.97, 1.45], [0.95, 9.14, 4.64], [2.13, 8.69, 2.29], [3.29, 2.92, 2.96]], "Si": [[1.62, 6.06, 7.68], [6.48, 8.28, 7.8], [0.1, 0.21, 8.54], [0.87, 1.53, 6.15], [7.81, 4.03, 4.65], [10.39, 8.01, 4.48], [4.13, 6.99, 9.23], [3.27, 4.5, 2.5], [7.27, 1.43, 1.95], [2.04, 3.29, 0.15], [10.29, 1.32, 2.26], [5.77, 5.34, 4.88], [4.25, 1.97, 9.49], [3.42, 5.78, 5.22], [0.39, 3.36, 8.28], [2.33, 9.5, 3.67], [2.09, 1.81, 2.72], [4.36, 9.96, 8.86], [8.96, 1.71, 10.49], [9.74, 8.34, 7.36], [3.67, 1.24, 6.68], [7.89, 9.29, 4.27], [6.96, 6.1, 9.61], [6.6, 3.38, 10.63], [5.1, 8.33, 4.88], [2.41, 6.18, 0.0], [0.6, 8.35, 9.68], [8.59, 1.32, 4.72]], "Y": [[2.28, 8.88, 6.78], [2.36, 10.32, 0.64], [5.91, 3.27, 6.85], [4.8, 0.35, 3.99], [10.74, 8.34, 1.77], [9.29, 5.43, 6.71], [7.95, 9.35, 10.13], [0.11, 4.8, 2.96]]}}, "density": {"method": "The volume that VASP's r²SCAN+rVV10 gave after the learned potential's quench.", "known_error": "It was 4% from the measured density (root mean square) in 45 oxide glasses and dense films.", "g_per_cm3": 3.2}, "thermal_conductivity": {"method": "Calculated by the harmonic theory of Allen and Feldman, in r²SCAN+rVV10 without spin, by our plane-wave PAW DFT code. That relaxed the cell's atoms again at its volume, to 0.003 eV/Å, and found its force constants by perturbation theory, at 500 eV and Γ. They were interpolated to 4×4×4 wavevectors, with the long-ranged forces of the Born charges. A mode's diffusivity sums its couplings to the others by the heat flux, and we gave that sum's delta function a Gaussian's standard deviation of 1.6 meV, which is four spacings of the lower half of the modes. The modes have Bose–Einstein statistics, and the structure is frozen at every temperature. Anharmonicity, the long free paths of sound waves, any electrons' heat and a film's interfaces are left out.", "known_error": "It usually reads low, and it failed its check on films. For about 55 bulk oxide glasses at room temperature, it gave a median 0.8 of the measured value, and 0.65 to 1.1 for eight in ten. About a quarter of those were measured as diffusivities, which we multiplied by our own heat capacities. For 19 oxide and nitride films the median was 0.8 too, but that range was 0.5 to 1.6, and it predicted the changes between one laboratory's films no better than assuming none. In–Zn and In–Ga–Zn oxides read 0.45 to 0.75, and no oxide of Hf or Zr could be checked. Other temperatures are nearly unchecked, and the cold values can be much lower still, as Si₃N₄'s was at 100 K.", "at_300_k_w_per_m_k": 0.906, "along_x_y_and_z_at_300_k_w_per_m_k": [0.974, 0.862, 0.882], "by_temperature_w_per_m_k": {"100 K": 0.389, "150 K": 0.579, "200 K": 0.721, "250 K": 0.827, "300 K": 0.906, "400 K": 1.01, "500 K": 1.08, "600 K": 1.12}}, "dielectric_response": {"method": "Perturbation theory in r²SCAN+rVV10 by our DFT code, on a shifted 2×2×2 mesh, with the ions' part from the harmonic modes at Γ. One soft mode can dominate that part in a cell.", "known_error": "These weren't themselves checked against measurements. In 356 oxide cells both constants were a median 2% above those of a method in VASP, whose static constant erred by about 25% against measured oxides. That one was 1.6 to 1.8 times too high for five of nine films with much La or Zr, and only 0.4 to 0.6 of the four highest measured constants, those of Nb₂O₅, SrTa₂O₆, LaLuO₃ and a bismuth borate.", "electronic_dielectric_constant": 3.57, "static_dielectric_constant": 8.43, "mean_born_charges_e": {"B": 1.92, "N": -2.34, "O": -2.03, "Si": 3.18, "Y": 3.72}}, "notes_on_the_results": {"caution": ["In this cell, as last relaxed in r²SCAN+rVV10 by our DFT code, boron has only two neighbours within 2 Å at 1 of 5 sites. The learned potential's fast quench often leaves such atoms, which a real glass needn't have. In r²SCAN+rVV10, cells with them typically have a harmonic mode at 1,800 to 2,100 cm⁻¹, which cells without them lack."]}, "run_times": ["r²SCAN+rVV10 relaxation, perturbation theory with a field and Allen–Feldman sums in our DFT code (99 atoms): 445 s on 16 vCPUs (AMD EPYC)."]}